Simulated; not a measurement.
{"formula": "TaTe2", "space_group": "Fmm2", "property": "band gap", "method": {"name": "HSE06, without phonons or spin–orbit coupling", "program": "dft", "known_error": "In our one test on a magnet of a 4d or 5d metal HSE06's gap was about 2 eV wider than the measured one, and in 44 magnetic insulators of 3d metals it missed by 0.7 eV on average."}, "notes": ["Whether the gap is direct is judged in the zone of the magnetic cell, which is 4 times as large as the crystal's primitive cell and folds its bands.", "Spin–orbit coupling, which is left out, may narrow or close this gap.", "In our tests on 257 tellurides, it took 0.2 eV off the gap in the median, and up to 0.6.", "HSE06 with spin–orbit coupling isn't set up here for magnets.", "An atomic sphere holds only a third to three quarters of a 4d or 5d ion's spin.", "The remaining notes are on the crystal's structure and ground state.", "The magnetic orders were compared without spin–orbit coupling, which is strong on Ta, and can change which is lowest.", "r²SCAN+rVV10 can give a metal moments that are too large, or that the real one lacks, and can choose the wrong order."], "caution": "Some of these results are doubtful; see the notes after them.", "values": {"band_gap_eV": 0.21, "gap_type": "indirect", "least_direct_gap_eV": 0.28, "band_gap_with_spin_orbit_eV": null, "sizes_of_the_largest_moments_within_atomic_spheres_μB": {"Ta": 0.53}}, "measured": ["Measured on TaTe2 (C2/m): band gap 0 eV (metallic, no gap)."], "structure": {"cell": {"a": 3.708, "b": 14.279, "c": 6.348}, "sites": [["Ta", "4a", 0, 0, 0], ["Te", "8c", 0, 0.1273, 0.3341]], "relaxed_in": "r²SCAN+rVV10", "starting_structure": "a calculated one from the Alexandria database"}, "ground_state": {"method": "r²SCAN+rVV10", "program": "dft", "energy_above_hull_meV_per_atom": 29, "band_gap_eV": 0.0, "band_gap_with_spin_orbit_eV": 0.0, "magnetic_order": "antiferromagnetic"}, "notes_on_the_results": {"notes": ["HSE06 can hold up moments and open a false gap in a compound of a 4d or 5d metal that is really a metal, as many ruthenates and molybdates are.", "The remaining notes are on the crystal's structure and ground state.", "The crystal lies 29 meV per atom above another structure of this formula, one from the Materials Project in space group C2/m.", "The ground state's bands, in r²SCAN+rVV10, touch or overlap only slightly, and that functional can close a real gap.", "Spin–orbit coupling takes the ground state's density of states at the Fermi level from 0.12 to 0.30 per eV per atom."]}, "run_times": {"this_property": ["HSE06 single point with band energies, 3 runs (12 atoms, 81 k-points, spin-polarised): from 2.1 min to 2.4 min (both of those: bands at 5 k-points) on 16 vCPUs (AMD EPYC), summing to 6.7 min.", "PBEsol+U single point (12 atoms, 10 k-points, spin-polarised): 8 s on 4 vCPUs (AMD EPYC).", "HSE06 single point (12 atoms, 81 k-points, spin-polarised): 53 s on 16 vCPUs (AMD EPYC).", "Together these used 2.0 vCPU-hours."]}}